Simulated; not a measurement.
{"formula": "K", "space_group": "Im-3m", "property": "sound speeds, the Debye temperature, and rough estimates of the thermal conductivity", "method": {"name": "Christoffel's equation for sound, starting from the crystal as relaxed in BEEF-vdW", "program": "VASP 6.6.1", "run_in": "BEEF-vdW", "by_quantity": ["Debye temperature, longitudinal speed of sound, transverse speed of sound: BEEF-vdW, from the elastic constants"], "in_general": "The elastic constants, from strained cells in the ground state's own method, give the speeds and the Debye temperature. Cahill's model gives the conductivity of a glass, and Slack's formula a rough one for the crystal, with no scattering calculated and the anharmonicity guessed from Poisson's ratio. In our test on 51 measured crystals, with r²SCAN's elastic constants, Slack's was typically off by a factor of 2.6, either way. The ground state's own program gives the stresses. Our own scripts fit the elastic constants to them, and apply the published formulas."}, "values": {"longitudinal_sound_speed_of_a_polycrystal_in_km/s": 2.51, "shear_sound_speed_of_a_polycrystal_in_km/s": 1.2, "Debye_mean_of_the_sound_speeds_in_km/s": 1.26, "highest_sound_speed_in_any_direction_in_km/s": 2.92, "lowest_sound_speed_in_any_direction_in_km/s": 0.64, "acoustic_impedance_of_a_polycrystal_in_MRayl": 2.2, "Debye_temperature_from_the_elastic_constants_in_K": 89, "least_lattice_thermal_conductivity_at_300_K_by_Cahill's_model_in_W/(m_K)": 0.15, "lattice_thermal_conductivity_at_300_K_by_Slack's_formula_in_W/(m_K)": null}, "structure": {"cell": {"a": 5.313}, "sites": [["K", "2a", 0, 0, 0]], "relaxed_in": "BEEF-vdW", "starting_structure": "a measured one from the Crystallography Open Database"}, "notes_on_the_results": {"notes": ["Sound, from the elastic constants by VASP's BEEF-vdW: in a polycrystal 2.51 km/s lengthwise and 1.20 in shear, from a bulk modulus of 3.8 GPa, a shear modulus of 1.2 GPa and a density of 0.87 g/cm³. Its acoustic impedance is 2.2 MRayl.", "The three waves' speeds in km/s are 2.22, 1.76 and 1.76 along a. Over all directions they range from 0.64 to 2.92.", "Debye temperature: 89 K, from a mean speed of 1.26 km/s, which is over the single crystal's directions and weights the slowest waves most.", "Cahill's model gives 0.15 W/(m K) at 300 K for the conductivity that its lattice would have as a glass, which is roughly the least that it could have.", "In BEEF-vdW it is a metal, whose electrons carry and scatter heat, so Slack's estimate is left out."]}, "run_times": {"this_calculation": ["The learned potential PET-OMat, finite-difference Hessian to precondition DFT's relaxation, 2 runs (1 atom): 1 s each on 4 vCPUs (AMD EPYC).", "VASP, BEEF-vdW relaxation in a fixed cell for the elastic constants, 2 runs (1 atom, 18×18×18 k-mesh, 1 step): 4.0 to 4.2 min each on 4 vCPUs (AMD EPYC).", "Together these used 33 vCPU-minutes."]}}